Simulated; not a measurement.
{"formula": "Cu2ZnGeTe4", "space_group": "I-4", "property": "point defect", "of": {"defect": "Ni on Zn's site"}, "method": {"name": "HSE06 supercell at one k-point, with the atoms held where r²SCAN+rVV10 left them after a search in PBEsol, and corrected for its size", "program": "VASP 6.6.1, with our DFT code for the band gap and the permittivities, our DFT code for the step to the valence-band top, and pydefect 0.10.1 for the correction", "known_error": "Twelve levels of V to Ni in five semiconductors, none an oxide or halide, lay 0.2 eV too near the valence band on average and up to 0.75; those tests had no host whose gap r²SCAN closes. Any check of this hybrid's levels against measurement, here or in the notes, used r²SCAN's step from the supercell's highest filled level to the valence-band top. None was repeated with the hybrid's own step, which is used here. That step is calculated in our DFT code, and is taken to be the same in VASP."}, "notes": ["Where Ni has a partly filled d or f shell, its levels are less sure, since its structures and spins are r²SCAN's, and a hybrid too can misplace such a shell.", "An electron that might trap itself beside it wasn't sought. Only the nearest neighbours are listed, so longer bonds may be left out.", "The remaining notes are on the crystal's structure and ground state.", "r²SCAN+rVV10 puts Cu's and Ag's filled d levels too high, so such a compound's gap is typically 0.6 to 1.1 eV too narrow, and can close."], "caution": "Some of these results are doubtful; see the notes after them.", "values": {"host_band_gap_eV": 0.55, "stable_charges": [0, -1], "transition_levels": [{"charges": "0/-1", "above_valence_band_eV": 0.37, "below_conduction_band_eV": 0.17}]}, "structure": {"cell": {"a": 5.991, "c": 11.923}, "sites": [["Cu", "2a", 0, 0, 0], ["Cu", "2c", 0, 0.5, 0.25], ["Zn", "2b", 0, 0, 0.5], ["Ge", "2d", 0, 0.5, 0.75], ["Te", "8g", 0.239, 0.2491, 0.1236]], "relaxed_in": "r²SCAN+rVV10", "starting_structure": "a calculated one from the Materials Project"}, "ground_state": {"method": "r²SCAN+rVV10", "program": "our DFT code", "energy_above_hull_meV_per_atom": 11, "magnetic_order": "none"}, "notes_on_the_results": {"notes": ["Charges from +2 to −2 were calculated, in a supercell of 48 atoms whose images lie 11.2 Å apart. There, at one mean-value k-point, away from Γ, VASP relaxed 23 defect structures with PBEsol, and then, with r²SCAN+rVV10, the best at each charge that the defect held. A relaxation stops, often at its first step in the second functional, once it is predicted to gain under 4 meV more in the first or 8 meV in the second, and that gain is counted. One that runs out of steps may have up to 50 meV left. The size correction (after Kumagai and Oba) uses a static permittivity of 14.5 to 14.8 by axis, from our DFT code's perturbation theory with r²SCAN. That functional gives this crystal a direct gap of only 0.22 eV, so the permittivity is a rough one, from a coarse k-mesh that avoids the points of high symmetry.", "VASP then ran HSE06 on four of the defect's structures and on the perfect cell, with the atoms held. Those are the states that were stable in r²SCAN or might become so, and the hybrid hasn't tested any other charge. The valence-band top is the perfect cell's highest level, moved by HSE06's own step from its k-point to the true top, and the gap of 0.5 eV is HSE06's by our DFT code. Spin–orbit coupling is left out, and may narrow that gap by up to a few tenths of an eV. The step from the perfect cell's highest filled level to the valence-band top is 0.21 eV, by two HSE06 runs in our DFT code on r²SCAN+rVV10's structures: the perfect supercell at its one k-point, and the crystal's own cell on a k-mesh. Having only one k-point shifts that level, usually downwards through the exact exchange, and counting the step from it cancels that error.", "As the Fermi level rises through the gap, the defect's charge goes from 0 to −1. (0/−1) lies 0.37 eV above the valence-band top and 0.17 eV below the conduction-band bottom. No positive state was found to be stable in the gap.", "Counting from the valence-band top, the study from r²SCAN+rVV10's energies, in the same gap, has (0/−1) at 0.54 eV.", "At a charge of 0, with two unpaired electrons and 71% of the atoms' spin on one Ni, it has 4 Te at 2.50 Å, where Zn had 4 Te at 2.62 Å. At a charge of −1, with one unpaired electron and 91% of the atoms' spin on one Ni, it has 4 Te at 2.47 Å, where Zn had 4 Te at 2.62 Å.", "In HSE06 some of the charge is in a band at a charge of +1, so that state is left out."]}, "run_times": {"this_property": ["Our DFT code, r²SCAN single point, 2 runs (8 atoms): 10 s (4×4×4 k-mesh) and 24 s (432 k-points) on 4 vCPUs (AMD EPYC).", "Our DFT code, r²SCAN single point with band energies (8 atoms, 200 k-points, bands at 162 k-points): 18 s on 16 vCPUs (AMD EPYC).", "Our DFT code, r²SCAN single point with band energies, 3 runs (8 atoms): from 11 s (5×5×5 k-mesh, bands at 4 k-points) to 15 s (200 k-points, bands at 3 k-points) on 4 vCPUs (AMD EPYC), summing to 41 s.", "Our DFT code, HSE06 single point with band energies, 2 runs (8 atoms, 75 k-points, bands at 3 k-points): 68 to 72 s each on 16 vCPUs (AMD EPYC).", "Our DFT code, HSE06 single point (8 atoms, 75 k-points): 43 s on 16 vCPUs (AMD EPYC).", "Our DFT code, r²SCAN DFPT permittivity and Born charges with their ground state (8 atoms, 4×4×4 k-mesh): 3.2 min on 16 vCPUs (AMD EPYC).", "Our DFT code, r²SCAN DFPT Γ-point phonons with their ground state (8 atoms, 4×4×4 k-mesh): 11 min on 16 vCPUs (AMD EPYC).", "pydefect, finite-size charge corrections, 28 runs: 2 to 3 s each on 4 vCPUs, summing to 58 s.", "Our DFT code, HSE06 single point of the perfect supercell for the step to the valence-band top (48 atoms, 1 k-point): 14 s on 16 vCPUs (Intel Xeon).", "Our DFT code, HSE06 single point with band edges for the step to the valence-band top (8 atoms, 125 k-points): 24 s on 16 vCPUs (Intel Xeon).", "Its runs, timed or not, include those on the perfect crystal, and the semilocal search for the defect's structures."]}}